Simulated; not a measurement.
{"formula": "C6H18AsCl2NSi2", "space_group": "P-1", "property": "spin–orbit splittings at the band edges", "method": {"name": "r²SCAN with spin–orbit coupling", "program": "dft", "known_error": "In our tests on 11 semiconductors with no atom heavier than tellurium, r²SCAN's split-off energies were typically 5% under the measured ones (in Carrier and Wei, arXiv:cond-mat/0403409), while its gaps are usually too narrow, and its spin splittings have had only one test against measurement (Sakano et al., arXiv:1205.3005)."}, "notes": ["The bands, and so the gap, were made self-consistent with spin–orbit coupling, with no atom moved.", "The crystal has an inversion, which with time reversal keeps every level twofold, so no band's spins are split.", "Coordinates of k are in the reciprocal axes of the conventional cell.", "The remaining notes are on the crystal's structure and ground state.", "In a crystal of molecules, the gap in r²SCAN+rVV10 was typically 35 to 45% narrower than by G₀W₀ in our tests."], "structure": {"cell": {"a": 7.89, "b": 8.51, "c": 11.137, "alpha": 91.08, "beta": 94.83, "gamma": 116.2}, "sites": [["N", "2i", 0.0197, 0.157, 0.2748], ["H", "2i", 0.0203, 0.5355, 0.3372], ["H", "2i", 0.1137, 0.4843, 0.0758], ["H", "2i", 0.1578, 0.5003, 0.4577], ["H", "2i", 0.1919, 0.7314, 0.9475], ["H", "2i", 0.1953, 0.6072, 0.8192], ["H", "2i", 0.1902, 0.3227, 0.0459], ["H", "2i", 0.2676, 0.6649, 0.3562], ["H", "2i", 0.2727, 0.0958, 0.9514], ["H", "2i", 0.2851, 0.8033, 0.5744], ["H", "2i", 0.3224, 0.226, 0.8251], ["H", "2i", 0.3472, 0.0299, 0.5744], ["H", "2i", 0.3572, 0.5384, 0.096], ["H", "2i", 0.4057, 0.7845, 0.8848], ["H", "2i", 0.4416, 0.3581, 0.4223], ["H", "2i", 0.4865, 0.1508, 0.8855], ["H", "2i", 0.4792, 0.305, 0.2754], ["H", "2i", 0.4979, 0.9579, 0.6561], ["H", "2i", 0.4618, 0.4773, 0.6799], ["Si", "2i", 0.1992, 0.3758, 0.2665], ["Si", "2i", 0.2252, 0.9079, 0.7685], ["C", "2i", 0.155, 0.5322, 0.3632], ["C", "2i", 0.2154, 0.4352, 0.1063], ["C", "2i", 0.253, 0.7393, 0.8622], ["C", "2i", 0.3354, 0.1158, 0.8657], ["C", "2i", 0.3492, 0.9266, 0.6301], ["C", "2i", 0.4333, 0.3868, 0.3273], ["As", "2i", 0.1206, 0.016, 0.3296], ["Cl", "2i", 0.1157, 0.8691, 0.1564], ["Cl", "2i", 0.1264, 0.205, 0.6011]], "relaxed_in": "r²SCAN+rVV10", "starting_structure": "a measured one from the Crystallography Open Database"}, "values": {"r²SCAN_gap_without_the_coupling_eV": 3.95, "r²SCAN_gap_with_the_coupling_eV": 3.94, "valence_top_at": "near k = (0.04, 0.17, 0)", "conduction_bottom_at": "zone-boundary point k = (0, 0.5, −0.5)", "valence_spin_splitting_meV": 0, "valence_spin_splitting_coefficient_α_eV_Å": 0, "conduction_spin_splitting_meV": 0, "conduction_spin_splitting_coefficient_α_eV_Å": 0}, "ground_state": {"method": "r²SCAN+rVV10", "program": "dft", "energy_above_hull_meV_per_atom": 91, "magnetic_order": "none"}, "notes_on_the_results": {"notes": ["Without the coupling, neither edge is a threefold level that lies clear of the other bands, so no split-off energy is given.", "The remaining notes are on the crystal's structure and ground state.", "Its volume ends 6% smaller than in the measured structure from which it began. The calculation leaves out thermal and zero-point expansion."]}, "run_times": {"this_property": ["r²SCAN single point, 2 runs (60 atoms): 12 s (18 k-points) and 34 s (75 k-points) on 16 vCPUs (Intel Xeon).", "r²SCAN single point with band energies, 3 runs (60 atoms, 18 k-points): from 18 s (bands at 15 k-points) to 61 s (bands at 65 k-points) on 16 vCPUs (Intel Xeon), summing to 1.9 min.", "r²SCAN+SOC single point with band energies (60 atoms, 18 k-points, with a search for the band edges over many further k-points): 34 s on 16 vCPUs (Intel Xeon).", "Together these used 51 vCPU-minutes."]}}